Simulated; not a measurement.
{"formula": "CsSr2UO5", "space_group": "Immm", "property": "effective masses", "method": {"name": "r²SCAN+U without spin–orbit coupling or phonons, as the bare bands' conductivity masses, averaged over each edge's carriers at 300 K", "program": "The DFT code and BoltzTraP2 26.3.1"}, "notes": ["A carrier's mass is the harmonic mean over directions.", "The distance to the next band is the least at one k-point, among the states within 0.1 eV of the edge.", "The masses are averaged over magnetic domains.", "The moments are held in their order, which a real crystal may have lost at 300 K. Another order, even of nearly the same energy, can halve or double a heavy mass.", "Values are capped at 50 mₑ. A heavier mass is only rough, and the interpolation's noise can make it far too light.", "These masses can depend strongly on the U, and with the same U two codes differed by a quarter in one of our tests. Real carriers in such a crystal may hop as small polarons, which are left out.", "In reality an actinide's 5f bands are much changed by spin–orbit coupling and by correlation, which are left out, so the figures for any edge that is made of them are only a rough guide.", "The remaining notes are on the crystal's structure and ground state.", "The ground state's moments on uranium are the spins alone, without the orbital moments that spin–orbit coupling brings. The real moments on uranium, and their order, may be quite different, or they may vanish.", "In our tests on UO₂, CeO₂ and CeF₃, the gap in r²SCAN+U was about 1 to 3 eV too narrow (against the measured gaps in Chen and Kaltsoyannis, J. Phys. Chem. C 126, 11426, 2022; Lukens et al., Chemical Science, 2023; and Itoh et al., Journal of Luminescence, 2009).", "With spin–orbit coupling a gap in r²SCAN+U is usually too narrow, so it needn't be nearer the real one than the gap without.", "r²SCAN+U can choose the wrong magnetic order, or give one to a crystal that really has none."], "caution": "Some of these results are doubtful; see the notes after them.", "structure": {"cell": {"a": 4.397, "b": 6.485, "c": 11.672}, "sites": [["Cs", "2a", 0, 0, 0], ["Sr", "4j", 0.5, 0, 0.2755], ["U", "2c", 0.5, 0.5, 0], ["O", "2d", 0.5, 0, 0.5], ["O", "8l", 0, 0.2163, 0.3616]], "relaxed_in": "r²SCAN+U (U = 1 eV on uranium)", "starting_structure": "a calculated one from the Alexandria database"}, "values": {"electron_mass_mₑ": 2.0, "electron_masses_by_direction_mₑ": {"along c": 1.8, "along a": 2.0, "along b": 2.3}, "electron_density_of_states_mass_mₑ": 2.6, "effective_density_of_conduction_states_at_300_K_per_cm3": 1.1e+20, "distance_to_the_next_conduction_band_of_its_spin_eV": 0.13, "hole_mass_mₑ": "over 50", "hole_masses_by_direction_mₑ": {"along b": "over 50", "along c": "over 50", "along a": "over 50"}, "hole_density_of_states_mass_mₑ": 32, "effective_density_of_valence_states_at_300_K_per_cm3": 4.5e+21, "distance_to_the_next_valence_band_of_its_spin_eV": 1.29}, "ground_state": {"method": "r²SCAN+U", "program": "dft", "energy_above_hull_meV_per_atom": 0, "magnetic_order": "antiferromagnetic"}, "notes_on_the_results": {"notes": ["Holes: 420 mₑ along b, 930 along c and 1300 along a, with a harmonic mean of 710. Their density-of-states mass, with all bands and valleys, is 31.9 mₑ. At the edge's own wavevector, the next band of its spin lies 1.37 eV lower. Among the states within 0.1 eV of the edge, that vertical distance falls to about 1.29 eV.", "The magnetic cell is twice as large as the crystal's primitive cell. That folds the bands, so the next band can be the same one, brought from another wavevector."], "on_the_method": {"known_error": "We have no test on magnets or on bands as narrow as its holes', whose masses depend strongly on the functional and the U, and whose real carriers often hop as small polarons."}}, "run_times": {"this_property": ["r²SCAN+U single point with band energies, 5 runs (18 atoms, 144 k-points, spin-polarised): from 26 s (bands at 1 k-point) to 2.3 min (bands at 320 k-points) on 16 vCPUs (Intel Xeon), summing to 8.0 min.", "BoltzTraP2, band interpolation and Boltzmann transport (18 atoms, 10 bands, 314 irreducible k-points): 4 s on 4 vCPUs (AMD EPYC).", "Together these used 2.1 vCPU-hours."]}}